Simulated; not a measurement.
{"formula": "Li6Nb2O7", "space_group": "P-1", "property": "electric field gradients and quadrupole couplings", "method": {"name": "r²SCAN", "program": "dft", "known_error": "In our tests on 74 crystals, 83 quadrupole couplings of various elements lay typically 10% from the measured ones, and within 25% four times in five, though small ones can be far off."}, "notes": ["The gradients are for atoms at rest. Vzz is the tensor's principal value of largest size. A coupling is the size of eQVzz/h, for the isotope's tabulated quadrupole moment Q (Stone, IAEA, INDC(NDS)-0833, 2021). A site's number counts its element's sites in the structure's order."], "caution": "Some of these results are doubtful; see the notes after them.", "structure": {"cell": {"a": 5.154, "b": 5.253, "c": 5.937, "alpha": 85.35, "beta": 70.21, "gamma": 76.77}, "sites": [["Li", "2i", 0.2507, 0.5789, 0.4518], ["Li", "2i", 0.2565, 0.1155, 0.1548], ["Li", "2i", 0.3135, 0.1348, 0.688], ["Nb", "2i", 0.2732, 0.6286, 0.9397], ["O", "1a", 0, 0, 0], ["O", "2i", 0.0015, 0.4837, 0.2298], ["O", "2i", 0.4698, 0.7561, 0.1458], ["O", "2i", 0.4877, 0.7522, 0.6389]], "relaxed_in": "r²SCAN", "starting_structure": "a calculated one from the Open Quantum Materials Database"}, "values": {"sites": {"Li1": {"Vzz_1e21_V_per_m2": -0.151, "asymmetry": 0.63, "isotope": "7Li", "quadrupole_coupling_size_MHz": 0.146, "highest_NQR_line_MHz": 0.078}, "Li2": {"Vzz_1e21_V_per_m2": 0.186, "asymmetry": 0.69, "isotope": "7Li", "quadrupole_coupling_size_MHz": 0.179, "highest_NQR_line_MHz": 0.097}, "Li3": {"Vzz_1e21_V_per_m2": 0.107, "asymmetry": 0.5, "isotope": "7Li", "quadrupole_coupling_size_MHz": 0.103, "highest_NQR_line_MHz": 0.054}, "Nb": {"Vzz_1e21_V_per_m2": -2.92, "asymmetry": 0.16, "Vzz_axis": "at 13° to its shortest bond (to O)", "isotope": "93Nb", "quadrupole_coupling_size_MHz": 22.6, "highest_NQR_line_MHz": 3.76}, "O1": {"Vzz_1e21_V_per_m2": -3.44, "asymmetry": 0.94, "isotope": "17O", "quadrupole_coupling_size_MHz": 2.13, "highest_NQR_line_MHz": 0.568}, "O2": {"Vzz_1e21_V_per_m2": 1.93, "asymmetry": 0.45, "isotope": "17O", "quadrupole_coupling_size_MHz": 1.19, "highest_NQR_line_MHz": 0.345}, "O3": {"Vzz_1e21_V_per_m2": -1.51, "asymmetry": 0.72, "isotope": "17O", "quadrupole_coupling_size_MHz": 0.937, "highest_NQR_line_MHz": 0.26}, "O4": {"Vzz_1e21_V_per_m2": 2.64, "asymmetry": 0.98, "isotope": "17O", "quadrupole_coupling_size_MHz": 1.63, "highest_NQR_line_MHz": 0.434}}}, "ground_state": {"method": "r²SCAN", "program": "dft", "energy_above_hull_meV_per_atom": 66, "magnetic_order": "none"}, "notes_on_the_results": {"notes": ["By Löwdin's projections, Nb's d orbitals hold 3.44 electrons, and dxy + dx²−y² − (dxz + dyz)/2 − dz² is +0.47, with z along the axis of Vzz. These counts move charge from anions to cations, so they compare only between sites with like neighbours, and to about 0.03 electron. A positive imbalance makes Vzz more positive, but uneven p orbitals, which aren't counted, often outweigh it.", "Where the asymmetry is near 1, Vzz's sign and axis say little.", "The remaining notes are on the crystal's structure and ground state.", "In r²SCAN, a gap as narrow as this crystal's is often half the real one, or less."]}, "run_times": {"this_property": ["r²SCAN single point with electric field gradients (15 atoms, 280 k-points): 7 s on 16 vCPUs (AMD EPYC).", "r²SCAN single point (15 atoms, 280 k-points): 10 s on 16 vCPUs (AMD EPYC).", "Together these used 4.5 vCPU-minutes."]}}